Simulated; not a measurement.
{"formula": "Cs3Sr2F7", "space_group": "I4/mmm", "property": "band gap", "method": {"name": "HSE06, without phonons or spin–orbit coupling, but for the values that name the coupling", "program": "dft"}, "notes": ["Coordinates of k are in the reciprocal axes of the conventional cell."], "values": {"band_gap_eV": 7.88, "gap_type": "indirect, but nearly direct", "valence_top_at": "zone-boundary point k = (0.5, 0, 0.5)", "conduction_bottom_at": "Γ", "least_direct_gap_eV": 7.9, "least_direct_gap_at": "Γ", "band_gap_with_spin_orbit_eV": 7.87}, "structure": {"cell": {"a": 4.751, "c": 24.389}, "sites": [["Cs", "2a", 0, 0, 0], ["Cs", "4e", 0, 0, 0.1869], ["Sr", "4e", 0, 0, 0.4018], ["F", "2b", 0, 0, 0.5], ["F", "4e", 0, 0, 0.3039], ["F", "8g", 0, 0.5, 0.0964]], "relaxed_in": "r²SCAN", "starting_structure": "a calculated one, made by putting other elements into a structure from the Materials Project or the Crystallography Open Database and relaxing it with the learned potential PET-OMat"}, "ground_state": {"method": "r²SCAN", "program": "dft", "energy_above_hull_meV_per_atom": 18, "band_gap_eV": 6.68, "magnetic_order": "none"}, "notes_on_the_results": {"notes": ["The gap with spin–orbit coupling is HSE06's, less the 0.01 eV that the coupling takes from the gap in r²SCAN on this structure."], "on_the_method": {"known_error": "In our tests on 19 halides to which it gave over 6 eV, HSE06 was 2 eV narrower than the measured gap on average."}}, "run_times": {"this_property": ["HSE06 single point with band energies (12 atoms, 25 k-points, bands at 4 k-points): 12 s on 16 vCPUs (Intel Xeon).", "r²SCAN+SOC single point with band energies (12 atoms, 49 k-points, with a search for the band edges over many further k-points): 8 s on 16 vCPUs (AMD EPYC).", "Together these used 5.3 vCPU-minutes.", "Of these, the runs added for a study of the band edges with spin–orbit coupling (methods run: r²SCAN+SOC) used 2.1 vCPU-minutes.", "A calculation may also rest on runs that weren't added for it."]}}